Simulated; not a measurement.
{"formula": "CaLaCrMoO6", "space_group": "Pc", "property": "band gap", "method": {"name": "HSE06, without phonons or spin–orbit coupling", "program": "dft", "known_error": "In our tests on 44 magnetic insulators of 3d metals, HSE06 missed the measured gap, mostly an edge of absorption, by 0.7 eV on average, and was usually too wide."}, "notes": ["Those differ slightly, which adds to the error of any difference between the runs, and can by itself fail a check.", "The least direct gap is taken within one spin.", "An atomic sphere holds only a third to three quarters of a 4d or 5d ion's spin.", "Coordinates of k are in the reciprocal axes of the conventional cell.", "The remaining notes are on the crystal's structure and ground state.", "The gap in r²SCAN+U may be too narrow, but a U on Mo or W can also open a gap in a crystal that is really a metal.", "r²SCAN+U can choose the wrong magnetic order, or give one to a crystal that really has none."], "caution": "Some of these results are doubtful; see the notes after them.", "values": {"band_gap_eV": 1.57, "gap_type": "indirect, but nearly direct", "valence_top_at": "zone-boundary point k = (0.5, 0.5, −1)", "conduction_bottom_at": "Γ", "least_direct_gap_eV": 1.6, "least_direct_gap_at": "zone-boundary point k = (0.5, 0.5, −1)", "sizes_of_the_largest_moments_within_atomic_spheres_μB": {"Cr": 2.37, "Mo": 1.02}}, "structure": {"cell": {"a": 5.518, "b": 5.595, "c": 9.573, "beta": 125.93}, "sites": [["Ca", "2a", 0, 0.2031, 0], ["La", "2a", 0.4812, 0.286, 0.5042], ["Cr", "2a", 0.7375, 0.2502, 0.2511], ["Mo", "2a", 0.2393, 0.2497, 0.7524], ["O", "2a", 0.0643, 0.0364, 0.2905], ["O", "2a", 0.402, 0.4585, 0.2086], ["O", "2a", 0.4889, 0.0307, 0.7067], ["O", "2a", 0.5761, 0.2661, 1.0029], ["O", "2a", 0.9111, 0.2274, 0.4996], ["O", "2a", 0.9853, 0.4639, 0.7997]], "relaxed_in": "r²SCAN+U (U = 1 eV on Cr and 2.7 eV on Mo)", "starting_structure": "a calculated one from the Materials Project"}, "ground_state": {"method": "r²SCAN+U", "program": "dft", "energy_above_hull_meV_per_atom": 19, "band_gap_eV": 1.32, "magnetic_order": "ferrimagnetic"}, "notes_on_the_results": {"notes": ["Both edges belong to the minority spin.", "HSE06 can hold up moments and open a false gap in a compound of a 4d or 5d metal that is really a metal, as many ruthenates and molybdates are."]}, "run_times": {"this_property": ["HSE06 single point with band energies (20 atoms, 36 k-points, bands at 8 k-points, spin-polarised): 2.5 min on 16 vCPUs (AMD EPYC).", "PBEsol+U single point, 2 runs (20 atoms, 12 k-points, spin-polarised): 28 to 35 s each on 4 vCPUs (AMD EPYC).", "PBEsol+U search for the lowest filling of the orbitals (20 atoms, 12 k-points, spin-polarised, light settings): 2.0 min on 4 vCPUs (AMD EPYC).", "HSE06 single point with band energies (20 atoms, 36 k-points, bands at 8 k-points, spin-polarised): 8.9 min on 16 vCPUs (AMD EPYC).", "Together these used 3.2 vCPU-hours."]}}